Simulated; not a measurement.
{"formula": "AgBiP2Se6", "space_group": "R-3", "property": "doping limits", "method": {"name": "r²SCAN+rVV10 supercells of the charged native defects, at one k-point, corrected for their size, and set against HSE06's band edges", "program": "VASP 6.6.1, with our DFT code for the band edges and the permittivity, and pydefect 0.10.1 for the correction", "known_error": "Where two crystals' limits differed by 0.75 eV or more, the one with the lower value had reached the higher measured carrier density in 26 of 26 p-type pairs, mostly against three oxides, and 36 of 47 n-type ones, and in wide gaps the limits can be too hopeful by 0.7 eV or more."}, "notes": ["A limit is the Fermi level at which the first of these native defects costs nothing, and says nothing of whether a dopant dissolves or is shallow.", "The remaining notes are on the crystal's structure and ground state.", "r²SCAN+rVV10 puts Cu's and Ag's filled d levels too high, so such a compound's gap is typically 0.6 to 1.1 eV too narrow, and can close.", "With spin–orbit coupling a gap in r²SCAN+rVV10 is usually too narrow, so it needn't be nearer the real one than the gap without."], "caution": "The crystal's structure or ground state is in some doubt; see the notes after the results.", "structure": {"cell": {"a": 6.665, "c": 40.044}, "sites": [["Ag", "6c", 0, 0, 0.0932], ["Bi", "6c", 0, 0, 0.4125], ["P", "6c", 0, 0, 0.2223], ["P", "6c", 0, 0, 0.2789], ["Se", "18f", 0.0009, 0.3746, 0.6274], ["Se", "18f", 0.0113, 0.6475, 0.8716]], "relaxed_in": "r²SCAN+rVV10", "starting_structure": "a measured one from the Crystallography Open Database"}, "values": {"host_band_gap_eV": 2.04, "p_type_limit_above_valence_band_eV": -0.06, "n_type_limit_below_conduction_band_eV": null, "growth_for_these_limits": "the best for each doping"}, "ground_state": {"method": "r²SCAN+rVV10", "program": "our DFT code", "energy_above_hull_meV_per_atom": 0, "magnetic_order": "none"}, "notes_on_the_results": {"notes": ["The limits are from vacancies of Ag, Bi, P and Se; the vacancy of a whole P₂Se₆ group; interstitial Ag, Bi, P and Se; the antisites Ag on Bi, Ag on P, Ag on Se, Bi on Ag, Bi on P, Bi on Se, P on Ag, P on Bi, P on Se, Se on Ag, Se on Bi and Se on P. Net charges are in brackets, with any spin. The elements' usual charges are no guide here, so each is taken with its electrons paired at growing charges of both signs, up to one that is too great for it, and beyond 4 only as far as its ions' full charges lead. Unpaired electrons are tried where one of those states has a level for them. A listed state needn't be the defect's stable one anywhere in the gap, and at a high charge may include carriers that the host traps beside it. A defect that rebuilds its bonds in a way that wasn't calculated may cost less, which would make a limit too hopeful. No group was calculated as an interstitial. The supercell has 60 atoms, and its images lie 11.5 Å apart. There, at one mean-value k-point, away from Γ, VASP relaxed 343 defect structures with PBEsol, and then, with r²SCAN+rVV10, each defect's best at each charge that it held. A relaxation stops, often at its first step in the second functional, once it is predicted to gain under 4 meV more in the first or 8 meV in the second, and that gain is counted. One that runs out of steps may have up to 50 meV left. The size correction (after Kumagai and Oba) uses a static permittivity taken as 8 to 25 by axis. In our DFT code's perturbation theory with r²SCAN a polar vibration is too near zero in frequency to fix the permittivity, and that vibration is taken as real and very soft.", "Aligned by the mean electrostatic potential, HSE06's valence-band top lies 0.21 eV below r²SCAN+rVV10's, and its conduction-band bottom 0.20 eV above r²SCAN+rVV10's, whose gap is 1.62 eV with the supercell's settings. These values leave out spin–orbit coupling, which narrows the ground state's gap by 0.36 eV. The chemical potentials are bounded by the crystal's competing phases, calculated in our DFT code with r²SCAN+rVV10 at 0 K. Any lower form of its own formula is ignored.", "p-type limit: −0.06 eV, counted from the valence-band top into the gap, and so inside the band. Only with the Fermi level there would Bi on Ag (2+) cost nothing. By HSE06's edges that is too near the edge to tell whether p-type doping is hindered. This is in the growth that favours p-type doping most, with chemical potentials, counted from the elements at 0 K, of −0.39 eV for Ag, −1.63 eV for Bi, −0.16 eV for P and −0.01 eV for Se, in equilibrium with solid Ag₂PSe₃ from the Materials Project, solid P₂Se₇ (structure by analogy) and solid P₂Se₃ (structure by analogy). The limit depends on how stable solid P₂Se₇ and solid P₂Se₃ really are, for which only a predicted structure was used.", "In that growth, with the Fermi level at the valence-band top, the formation energies, in the order in which the donors would pin it, are 0.13 eV for Bi on Ag (2+), 0.07 eV for interstitial Ag (+), 0.34 eV for interstitial Bi (3+), 0.23 eV for interstitial Se (2+), 0.37 eV for P on Ag (2+), 0.75 eV for interstitial Se (4+), 0.68 eV for interstitial P (3+), 0.74 eV for Se on Ag (3+), 0.26 eV for Se on Bi (+), 0.75 eV for Se on Ag (2+, spin 1/2), 1.22 eV for Bi on Se (3+), 2.15 eV for interstitial Bi (5+), 1.18 eV for Ag on P (2+), 0.61 eV for Ag on Se (+), 0.72 eV for Se on Ag (+), 1.64 eV for interstitial Bi (2+, spin 1/2), 1.90 eV for Bi on Se (2+, spin 1/2), 2.94 eV for the P vacancy (3+), 0.99 eV for the P vacancy (+), 4.14 eV for the P₂Se₆ vacancy (4+), 1.11 eV for P on Ag (+, spin 1/2), 1.15 eV for interstitial P (+), 1.18 eV for interstitial Se (+, spin 1/2), 1.21 eV for Se on P (+), 1.22 eV for P on Se (+), 2.57 eV for Bi on P (2+), 1.34 eV for Bi on Ag (+, spin 1/2), 4.23 eV for the P₂Se₆ vacancy (3+, spin 1/2), 3.18 eV for the P vacancy (2+, spin 1/2), 1.79 eV for the Bi vacancy (+, spin 1), 1.79 eV for Ag on P (+, spin 1/2), 1.80 eV for Bi on Se (+), 4.74 eV for the P₂Se₆ vacancy (2+), 2.54 eV for interstitial Bi (+), 3.16 eV for Bi on P (+, spin 1/2) and 5.65 eV for the P₂Se₆ vacancy (+, spin 1/2). Where a defect costs more at a greater charge, by these energies it never takes that charge with the Fermi level in the gap. Bi on Ag (2+) has 6 Se at 2.94 to 2.97 Å, where Ag had 6 Se at 2.77 to 3.01 Å, and lies 0.3 Å off the site.", "n-type limit: not settled, since the whole cell rearranged around the Ag vacancy (3−), the Bi vacancy (5−), Ag on Bi (4−), one form of P on Se (3−) and Se on Bi (7−), which might pin first. The structures that did settle put it at 0.99 eV or more, counted from the conduction-band bottom into the gap. With the Fermi level at that value, the Ag vacancy (−) costs nothing. This is with chemical potentials, counted from the elements at 0 K, of −0.09 eV for Ag, −0.73 eV for Bi, −0.03 eV for P and −0.25 eV for Se, in equilibrium with solid Ag₂PSe₃ from the Materials Project, solid Ag₃P₁₁ from the Materials Project and solid AgBiSe₂ from the Materials Project.", "In that growth, with the Fermi level at the conduction-band bottom, the formation energies, in the order in which the acceptors would pin it, are −0.99 eV for the Ag vacancy (−), −1.78 eV for Ag on Bi (2−), −1.83 eV for the Bi vacancy (3−), −1.51 eV for Se on Bi (3−), −1.51 eV for P on Se (3−), −0.47 eV for Ag on Bi (−, spin 1/2), −1.87 eV for Bi on P (4−), −1.21 eV for Ag on Se (3−), −1.60 eV for the Se vacancy (4−), −0.40 eV for P on Se (−), −1.28 eV for Ag on P (4−), −0.89 eV for Bi on P (3−, spin 1/2), −1.42 eV for the P vacancy (5−), −0.56 eV for the Bi vacancy (2−, spin 1/2), −0.96 eV for the P vacancy (4−, spin 1/2), −0.63 eV for Ag on P (3−, spin 1/2), −0.39 eV for Bi on P (2−), −0.48 eV for the P vacancy (3−), −0.32 eV for Se on P (3−), −0.17 eV for Ag on Se (2−, spin 1/2), −0.13 eV for P on Bi (2−), −0.11 eV for the Se vacancy (2−), 0.24 eV for Ag on P (2−), 0.26 eV for Se on Bi (2−, spin 1/2), 0.42 eV for Se on P (2−, spin 1/2), 0.24 eV for the Se vacancy (−, spin 1/2), 0.66 eV for the P vacancy (2−, spin 1/2), 0.34 eV for Se on Ag (−), 0.35 eV for interstitial P (−), 0.71 eV for P on Ag (2−), 0.80 eV for interstitial Se (2−), 0.49 eV for Bi on Se (−), 0.55 eV for Ag on Se (−), 0.65 eV for P on Bi (−, spin 1/2), 0.67 eV for Se on Bi (−), 1.39 eV for Bi on Ag (2−), 0.78 eV for Bi on P (−, spin 1/2), 0.82 eV for Se on P (−), 0.88 eV for the P vacancy (−), 1.04 eV for the Bi vacancy (−), 1.40 eV for P on Ag (−, spin 1/2), 1.43 eV for interstitial Se (−, spin 1/2), 1.48 eV for Ag on P (−, spin 1/2), 1.65 eV for Bi on Ag (−, spin 1/2) and 1.79 eV for interstitial Bi (−). For a lower form of the Se vacancy (4−), the Se vacancy (3−), the P₂Se₆ vacancy (2−), the P₂Se₆ vacancy (4−), interstitial Ag (−), interstitial Ag (3−), a lower form of interstitial Bi (−), interstitial Bi (3−), interstitial P (3−), a lower form of interstitial Se (2−), interstitial Se (4−), a lower form of Ag on P (4−), a lower form of Ag on Se (3−), Bi on Ag (4−), a lower form of Bi on P (4−), Bi on Se (3−), a lower form of P on Ag (2−), P on Ag (4−), P on Bi (4−), P on Se (4−), Se on Ag (3−), Se on Bi (5−), a lower form of Se on P (3−), Se on P (5−), Se on P (7−) and Se on P (4−) there is only a rough estimate from PBEsol, by which each would pin the Fermi level later. Around the Ag vacancy (−), its 6 nearest Se (at first 2.77 to 3.01 Å away) move about 0.05 Å inwards.", "The Ag vacancy (+), the Bi vacancy (3+), the Bi vacancy (2+), the Se vacancy (2+), the Se vacancy (+), interstitial Ag (3+), interstitial Ag (2+), interstitial Bi (4+), interstitial P (5+), interstitial P (2+), interstitial P (4+), interstitial Se (3+), Ag on Bi (2+), Ag on Bi (+), Ag on P (4+), Ag on P (3+), Ag on Se (3+), Ag on Se (2+), Bi on Ag (4+), Bi on Ag (3+), Bi on P (4+), Bi on P (3+), Bi on Se (5+), Bi on Se (4+), P on Ag (4+), P on Ag (3+), P on Bi (2+), P on Bi (+), P on Se (3+), P on Se (2+), Se on Bi (3+), Se on Bi (2+), Se on P (3+) and Se on P (2+) are left out, since each doesn't hold that charge here, and takes electrons from the valence band or from distant atoms. P on Se (2−) is left out, since it doesn't hold that charge here, and gives electrons to the conduction band or to distant atoms. Whether a defect holds a charge was tested only in PBEsol or r²SCAN, so a state that is left out might be held with the Fermi level between r²SCAN's band edge and HSE06's. The p-type limit lies beyond r²SCAN's own band edge, so such a state could pin the Fermi level sooner. A hole or an electron in a wide orbital that is made of a band's own states is taken to move with that band's edge from r²SCAN to HSE06. The formation energies above include that change, which is 0.86 eV for the Bi vacancy (+, spin 1), 0.86 eV for the P vacancy (3+), 0.86 eV for the P vacancy (2+, spin 1/2), 0.43 eV for the P₂Se₆ vacancy (4+), 0.43 eV for interstitial Bi (5+), 0.43 eV for interstitial Se (4+), 0.21 eV for interstitial Se (+, spin 1/2), 0.43 eV for Bi on P (2+), 0.64 eV for Bi on P (+, spin 1/2), 0.21 eV for Se on Ag (2+, spin 1/2), 0.43 eV for the Bi vacancy (−), 0.21 eV for the Bi vacancy (2−, spin 1/2) and 0.21 eV for Se on Bi (2−, spin 1/2).", "The remaining notes are on the crystal's structure and ground state.", "The ground state's band edges weren't searched for again with spin–orbit coupling, so its gap with that may be too wide."]}, "run_times": {"this_property": ["Our DFT code, r²SCAN single point (20 atoms, 25 k-points): 11 s on 4 vCPUs (AMD EPYC).", "Our DFT code, r²SCAN single point (20 atoms, 98 k-points): 10 s on 16 vCPUs (AMD EPYC).", "Our DFT code, r²SCAN single point with band energies, 3 runs (20 atoms, 25 k-points): from 8 s (bands at 19 k-points) to 10 s (bands at 41 k-points) on 16 vCPUs (AMD EPYC), summing to 27 s.", "Our DFT code, r²SCAN single point with band energies (20 atoms, 49 k-points, bands at 4 k-points): 20 s on 4 vCPUs (AMD EPYC).", "Our DFT code, HSE06 single point with band energies (20 atoms, 25 k-points, bands at 3 k-points): 3.7 min on 16 vCPUs (AMD EPYC).", "Our DFT code, r²SCAN DFPT Γ-point phonons, permittivity and Born charges with their ground state (20 atoms, 32 k-points, further k-points of its own for the field's response): 3.4 min on 16 vCPUs (AMD EPYC).", "pydefect, finite-size charge corrections, 433 runs: 2 to 5 s each on 4 vCPUs, summing to 18 min.", "Its runs, timed or not, include those on the perfect crystal, and any on an element, but not those behind its hull of competing phases."]}}